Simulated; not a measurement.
{"formula": "Ca3Sc2TaN6", "space_group": "C2/m", "property": "plasma frequency and Fermi velocity", "method": {"name": "r²SCAN", "program": "The DFT code and BoltzTraP2 26.3.1", "known_error": "In our tests on 28 metals, its plasma frequencies missed the measured ones by 13% in the median and were mostly too high, most of all in the magnets Fe and FeSn, at 1.7 and 2.6 times the measured."}, "notes": ["BoltzTraP2 interpolated the bands from 433 irreducible k-points. The sums over the Fermi surface are at 300 K, without spin–orbit coupling. The plasma frequency is Drude's, unscreened. All electrons are taken to have one mean free path λ, which isn't calculated. Correlations that make electrons heavier are left out."], "structure": {"cell": {"a": 5.628, "b": 9.75, "c": 5.84, "beta": 108.78}, "sites": [["Ca", "2a", 0, 0, 0], ["Ca", "4g", 0, 0.3321, 0], ["Sc", "4h", 0, 0.1664, 0.5], ["Ta", "2d", 0, 0.5, 0.5], ["N", "4i", 0.254, 0, 0.7126], ["N", "8j", 0.2297, 0.3414, 0.7133]], "relaxed_in": "r²SCAN", "starting_structure": "a calculated one from the Alexandria database"}, "values": {"plasma_frequency_eV": 2.58, "rms_fermi_velocity_1e5_m_per_s": 2.84, "resistivity_times_mean_free_path_1e-16_ohm_m2": 22.7, "lowest_plasma_frequency_eV": 2.3, "highest_plasma_frequency_eV": 2.71, "resistivity_times_mean_free_path_along_best_axis_1e-16_ohm_m2": 20.8, "resistivity_times_mean_free_path_along_worst_axis_1e-16_ohm_m2": 27.5}, "ground_state": {"method": "r²SCAN", "program": "dft", "energy_above_hull_meV_per_atom": 70, "magnetic_order": "none"}, "notes_on_the_results": {"notes": ["The plasma frequency is 2.71 eV along b, 2.70 along a and 2.30 normal to the ab plane, with a root mean square of 2.58. On their own k-mesh, these sums have 0.40 states per eV and atom at the Fermi level.", "The resistivity times λ is 20.8 × 10⁻¹⁶ Ω m² along a, 21.1 along b and 27.5 normal to the ab plane, with a harmonic mean of 22.7.", "The remaining notes are on the crystal's structure and ground state.", "The ground state's Fermi level lies about 0.6 eV below a gap of about 1.1 eV, with 1 hole between them for every 12 atoms."]}, "run_times": {"this_property": ["r²SCAN single point with band energies, 3 runs (12 atoms, 288 k-points): from 13 s (bands at 150 k-points) to 21 s (bands at 433 k-points) on 16 vCPUs (AMD EPYC), summing to 54 s.", "BoltzTraP2, band interpolation and Boltzmann transport, 2 runs (12 atoms, 5 bands): 3 s (150 irreducible k-points) and 3 s (433 irreducible k-points) on 4 vCPUs (AMD EPYC).", "Together these used 15 vCPU-minutes."]}}